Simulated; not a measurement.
{"formula": "BaWS4", "space_group": "P2_1/c", "property": "surface energy and band edges", "of": {"face": "(0 0 1)", "termination": "S, with S at 0.83 Å and S at 0.92 Å beneath it as cut"}, "method": {"name": "r²SCAN+rVV10 on a slab, with HSE06 for the band edges that are marked so", "program": "dft", "known_error": "In our tests on ten faces, ionisation energies were on average 0.4 eV off in HSE06 and 0.8 in r²SCAN, and up to 1.1 and 1.7 too low (MgO), and seven faces' affinities 0.3 and 0.4 eV off on average, and up to 0.9 and 1.2; the surface energy is untested."}, "notes": ["The slab is bare and stoichiometric. A learned potential (PET-OMat) chose its cut and starting positions, from which r²SCAN+rVV10 relaxed it, with its middle held. A reconstruction may have been missed.", "The values leave out spin–orbit coupling.", "The remaining notes are on the crystal's structure and ground state.", "The gap in r²SCAN+rVV10 is typically 20 to 30% too narrow, by our tests."], "structure": {"cell": {"a": 8.153, "b": 9.485, "c": 10.87, "beta": 126.65}, "sites": [["Ba", "4e", 0.1417, 0.1772, 0.2573], ["W", "4e", 0.3239, 0.6787, 0.2045], ["S", "4e", 0.1069, 0.6442, 0.6227], ["S", "4e", 0.2353, 0.5128, 0.2952], ["S", "4e", 0.331, 0.6058, 0.0177], ["S", "4e", 0.37, 0.2513, 0.1126]], "relaxed_in": "r²SCAN+rVV10", "starting_structure": "a calculated one from the Alexandria database", "slab": {"atoms": 72, "thickness_A": 26.2, "surface_cell": {"a": 8.15, "b": 9.49, "gamma": 90.0}}}, "values": {"surface_energy_J_per_m2": 0.25, "ionisation_energy_eV": 6.48, "electron_affinity_eV": 4.47, "ionisation_energy_hse06_eV": 6.79, "electron_affinity_hse06_eV": 4.23, "gap_at_face_eV": 2.01, "tensile_surface_stress_averaged_over_directions_N_per_m": 0.5, "outer_atoms_move_out_from_slab_middle_A": {"S": -0.1}}, "ground_state": {"method": "r²SCAN+rVV10", "program": "dft", "energy_above_hull_meV_per_atom": 51, "magnetic_order": "none"}, "notes_on_the_results": {"notes": ["The cut breaks 7.8 Ba–S (3.20 to 3.52 Å) bonds per nm², besides 2.6 Ba–S (3.78 Å) contacts, for the two new faces together."]}, "run_times": {"this_property": ["The learned potential PET-OMat, first guess at the structure, which DFT may not use (24 atoms): 16 s on 4 vCPUs (AMD EPYC).", "The learned potential PET-OMat, screening and relaxations of candidate slabs, 3 runs (at most 128 atoms): from 2.2 min (1 face) to 8.7 min (17 faces) on 16 vCPUs (Intel Xeon), summing to 15 min.", "r²SCAN+rVV10 relaxation in a fixed cell, 6 runs (4 k-points, cell with vacuum): from 43 s (48 atoms, 5 steps) to 86 s (72 atoms, 7 steps) on 16 vCPUs (Intel Xeon), summing to 5.8 min.", "r²SCAN+rVV10 single point, 12 runs: from 6 s (24 atoms, 24 k-points) to 73 s (72 atoms, 9 k-points, cell with vacuum) on 16 vCPUs (Intel Xeon), summing to 5.9 min.", "r²SCAN+rVV10 single point with band energies, 4 runs: from 8 s (24 atoms, 20 k-points, bands at 1 k-point) to 96 s (72 atoms, 6 k-points, bands at 17 k-points, cell with vacuum) on 16 vCPUs (Intel Xeon), summing to 4.5 min.", "r²SCAN+rVV10 single point with band energies (24 atoms, 12 k-points, bands at 1 k-point): 32 s on 4 vCPUs (Intel Xeon).", "HSE06 single point with band energies (24 atoms, 20 k-points, bands at 1 k-point): 22 s on 32 vCPUs (Intel Xeon).", "HSE06 single point, 3 runs (48 atoms, cell with vacuum): from 54 s (2 k-points) to 95 s (4 k-points) on 16 vCPUs (Intel Xeon), summing to 3.6 min.", "Together these used 9.6 vCPU-hours.", "These runs were for 3 cuts of its faces together."]}}